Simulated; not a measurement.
{"formula": "WMoO6", "space_group": "R3m", "property": "Seebeck coefficient against doping and temperature", "of": {"carriers": "electrons"}, "method": {"name": "Boltzmann equation at a constant relaxation time, on HSE06's bands with spin–orbit coupling, as our own script fitted them to its levels and r²SCAN's", "program": "The DFT code and BoltzTraP2 26.3.1", "known_error": "In our only tests with gaps over 1 eV in r²SCAN, on three oxides and TiCoSb, whose gaps reach 2.2 eV, it fell short of all 14 measured coefficients, typically by a third."}, "notes": ["BoltzTraP2 interpolated the bands from 257 k-points that symmetry leaves distinct, and misses further points near the edges by about 2 meV.", "Each mass is that of one parabolic band with as many electrons and the same conductivity or Seebeck coefficient.", "The values without an axis are for grains of all orientations side by side.", "While one sign of carrier conducts, the coefficient depends on how the relaxation time changes with energy, and not on its length. The second set of values has scattering in proportion to the density of states, which in doped crystals missed measurements by more, nearly always falling short, and sometimes had the wrong sign.", "Doping only moves the Fermi level in the static crystal's bands, which is crude at 10²¹ per cm³. Phonon drag and polarons are left out, and whether the crystal can be so doped or so heated isn't calculated.", "The remaining notes are on the crystal's structure and ground state.", "The gap in r²SCAN is typically 20 to 30% too narrow, by our tests."], "caution": "Some of these results are doubtful; see the notes after them.", "values": {"net_doping_per_cm3": [1e+18, 1e+19, 1e+20, 1e+21], "seebeck_coefficient_microvolt_per_K": {"300 K": [-607, -409, -211, -71], "600 K": [-693, -495, -300, -140], "900 K": [-760, -562, -365, -188]}, "seebeck_coefficient_with_scattering_by_density_of_states_microvolt_per_K": {"300 K": [-591, -393, -195, -24], "600 K": [-648, -450, -252, -73], "900 K": [-694, -496, -299, -120]}, "seebeck_coefficient_by_axis_microvolt_per_K": {"a": {"300 K": [-607, -409, -211, -71], "600 K": [-692, -494, -298, -138], "900 K": [-757, -558, -362, -185]}, "c": {"300 K": [-607, -409, -212, -72], "600 K": [-696, -498, -303, -143], "900 K": [-764, -566, -370, -193]}}, "conductivity_over_relaxation_time_1e18_per_ohm_m_s": {"300 K": [0.021, 0.21, 2.1, 18], "600 K": [0.02, 0.2, 2.0, 19], "900 K": [0.019, 0.19, 1.9, 18]}, "conductivity_over_relaxation_time_by_axis_1e18_per_ohm_m_s": {"a": {"300 K": [0.02, 0.2, 2.0, 17], "600 K": [0.019, 0.19, 1.8, 17], "900 K": [0.018, 0.18, 1.8, 17]}, "c": {"300 K": [0.023, 0.23, 2.3, 21], "600 K": [0.022, 0.22, 2.2, 21], "900 K": [0.022, 0.22, 2.2, 21]}}, "fermi_level_above_the_conduction_band_bottom_eV": {"300 K": [-0.13, -0.07, 0.0, 0.14], "600 K": [-0.3, -0.18, -0.05, 0.12], "900 K": [-0.49, -0.31, -0.13, 0.09]}, "conductivity_mass_in_electron_masses": {"300 K": [1.3, 1.3, 1.4, 1.5], "600 K": [1.4, 1.4, 1.4, 1.5], "900 K": [1.5, 1.5, 1.5, 1.5]}, "seebeck_mass_in_electron_masses": {"300 K": [2.4, 2.4, 2.3, 2.4], "600 K": [2.4, 2.4, 2.4, 2.8], "900 K": [2.6, 2.6, 2.6, 2.9]}, "highest_power_factor_over_relaxation_time_1e10_W_per_m_K2_s": {"300 K": 9.7, "600 K": 36, "900 K": 66}, "doping_at_that_power_factor_per_cm3": {"300 K": 2e+20, "600 K": 1e+21, "900 K": 1e+21}, "seebeck_coefficient_at_that_power_factor_microvolt_per_K": {"300 K": -167, "600 K": -140, "900 K": -188}, "gap_of_these_bands_eV": 3.17}, "structure": {"cell": {"a": 5.403, "c": 13.37}, "sites": [["W", "3a", 0, 0, 0], ["Mo", "3a", 0, 0, 0.4995], ["O", "9b", 0.1656, 0.8344, 0.6045], ["O", "9b", 0.1663, 0.8337, 0.1048]], "relaxed_in": "r²SCAN", "starting_structure": "a calculated one from the Alexandria database"}, "ground_state": {"method": "r²SCAN", "program": "dft", "energy_above_hull_meV_per_atom": 23, "magnetic_order": "none"}, "notes_on_the_results": {"notes": ["The bands are r²SCAN's, corrected by a fit to HSE06's own levels at 52 k-points. Near the edges the fit misses a point that is left out of it by about 3 meV, on average.", "The bands have a gap of 3.17 eV, against a gap of 2.26 eV in r²SCAN with spin–orbit coupling.", "Within 0.3 eV of their bottom, the conduction bands have minima at a point near k = (0, 0.15, 0.13) (one valley, in one spin–orbit branch) and at Γ (one valley, 0.15 eV higher). Here k is in the reciprocal axes of the conventional cell. Valleys with a barrier of under 15 meV between them count as one. Where the coupling parts the spins, a valley that is named for a point may lie beside it.", "The highest power factor is sought among the dopings of 10¹⁷ to 10²¹ per cm³ that give the coefficient the carriers' own sign, and leave the Fermi level within 0.5 eV of the gap. At 600 and 900 K it is still rising at one of those limits.", "The remaining notes are on the crystal's structure and ground state.", "Another structure of this formula, one from our own calculations in space group Pmn2_1, lies 19 meV per atom below the crystal."]}, "run_times": {"this_property": ["r²SCAN+SOC single point with band energies, 3 runs (8 atoms, 108 k-points): from 9 s (bands at 44 k-points) to 16 s (bands at 163 k-points) on 16 vCPUs (AMD EPYC), summing to 38 s.", "r²SCAN+SOC single point with band energies, 3 runs (8 atoms, 108 k-points): from 11 s (bands at 7 k-points) to 12 s (bands at 17 k-points) on 4 vCPUs (AMD EPYC), summing to 35 s.", "Gaussian-process model of a hybrid's correction to the bands, 3 runs: 2 to 3 s each on 4 vCPUs (AMD EPYC), summing to 7 s.", "HSE06+SOC single point with band energies, 2 runs (8 atoms, 4×4×4 k-mesh, light settings): 91 s (bands at 17 k-points) and 1.8 min (bands at 22 k-points) on 16 vCPUs (AMD EPYC).", "BoltzTraP2, band interpolation and Boltzmann transport (8 atoms, 16 bands, 257 irreducible k-points): 13 s on 4 vCPUs (AMD EPYC).", "BoltzTraP2, band interpolation and search for valleys (8 atoms, 16 bands, 257 irreducible k-points): 5 s on 4 vCPUs (AMD EPYC).", "Together these used 67 vCPU-minutes."]}}